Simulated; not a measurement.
{"kind": "the pinning of a ferroelectric domain wall by a point defect", "material": "Hf₀.₅Zr₀.₅O₂ (ordered, in planes that alternate along c)", "phase": "the polar orthorhombic phase (Pca2₁), with its long axis a, its polar and spacer layers of oxygen stacked along b, and its polar axis c. Its non-polar parent is taken as the cubic fluorite", "condition": "on its own relaxed lattice", "wall": "180° wall on (010), with the tetragonal pattern kept and the polar layers in register", "domains": "B is A under the operation (−a,b,−c) about a cation's site of the cubic fluorite. The tetragonal pattern is the oxygen columns' alternating shift along a.", "route": "As the wall moves, each oxygen stays within its own tetrahedron of cations.", "defect": "Sc in place of Hf, with a charge of −1", "site": "at (0, 0, 0) of the non-polar parent's cell", "method": "Plane-wave PAW DFT at 0 K, with no applied field and no zero-point energy, in our DFT code, whose builds are named with the runs below. The main method is r²SCAN+rVV10, on whose forces the structures were relaxed. The periodic cell has 216 sites and two walls, and is 45 Å long. Its vectors are held at the clean cell's, midway through a step. The defect repeats every 7.3 Å along the wall, one to 53 Å², and every energy is for that area. A uniform background balances its charge, with no correction. Its images make a charged sheet, whose field can attract a wall that is more polarisable than a domain. One wall was put at 4 places, 5.0 Å apart. At each, the defect began on its own site, wherever the switching had carried that, and its diffusion wasn't searched. Deep in a domain the defect lies 13.9 Å or more from either wall. Each time DFT relaxed it, the learned potential PET-MAD then relaxed 11 shaken copies, and DFT tried the lowest other forms that it found, and those from the wall's other places, if any. PET-MAD also relaxed up to 8 starts each time with one nearby oxygen moved by about 1 Å. DFT tried up to three low forms from those, and any like forms from the other places, short of a hop, which lowered none of the structures. A wall's stated distance leaves out any slide or lean of under a fifth of a step. At its lowest place, the host's moves and any empty site count from a clean cell whose wall lies only about there, which can shift them by 0.1 Å or more. A climbing elastic band joins each place to the next. It began on the clean wall's path, and on another too where PET-MAD found a lower one from other orders of the moving rows. The values in r²SCAN, PBEsol, LDA and HSE06 are single points on the main method's structures, stretched to each one's own lattice, which tend to agree better than separate relaxations would. At this wall the LDA can favour the form halfway through a step, where it usually has no point. So its barriers, which count from a band's ends, can lie far under its highest climbs, as they did by 21 to 69% in three alloys that are rich in Zr. Our DFT code's energies are on a shifted 2×2×1 k-mesh, at a cutoff of 540 eV (510 in HSE06). Its search for lower electronic states was on for each of those points, which were closed shells, without spin.", "numerical_checks": "For 55 cases in AlN, GaN and ZnO, a cell of 1.5 or 2 times the area, with longer columns, changed 54 bindings by 0.012 eV on average (7% of their mean size, and 0.15 eV at most, though some under 0.04 eV rose by half or more), and one by 0.22 eV, or 46% (GaN's N vacancy with a charge of +3, which took another form in the wider cell). But the barrier through the defect, less the clean wall's, fell in 46 of the 47 that have one, on average by about 100% of its mean size, and in nine enough to change its sign. For three defects in PbTiO₃, at 2.25 times the area, those two changes were 27% and 87%. For six at HfO₂'s Pbca wall, at twice the area, they were 7% and 104%, and for a charged vacancy the second changed sign. At another of HfO₂'s (010) walls three bindings fell by 8 to 38%, most for a charged vacancy that had held the wall partway through a step. So barriers, and such bindings, hold only for the cell that is named. Other walls of fluorites, and the niobates, hadn't been compared so. In 16 cases VASP's bindings on the same structures differed by 4% on average. Three times as many shaken copies changed none of 15 defects in AlN, HfO₂ and PbTiO₃ by over 1 meV, but shakes can miss a lower form altogether. Only fluorites can have had such starts, and the method says if they did. ", "series": ["The 180° wall on (010), with the tetragonal pattern kept and the polar layers in register, moving so that each oxygen stays within its own tetrahedron of cations, in Hf₀.₅Zr₀.₅O₂ (ordered, in planes that alternate along c), on its own relaxed lattice, with a defect at (0, 0, 0) of the non-polar parent's cell, in a supercell of 216 sites, changing the defect", "The 180° wall on (010), with the tetragonal pattern kept and the polar layers in register, moving so that each oxygen stays within its own tetrahedron of cations, with Sc in place of a cation, with a charge of −1, at (0, 0, 0) of the non-polar parent's cell, in a supercell of 216 sites, changing the crystal"], "lab_check": "No measured wall energy, barrier or binding energy was found for HfO₂ or ZrO₂, so these values are unchecked. Of the first twelve 180° walls calculated in Hf₀.₅Zr₀.₅O₂, the main method's lowest is the one that is locally Pbca, which is the one that has been imaged (PMC8814215). That is a weak test, since earlier calculations agree. A preprint's line scans find more La at two of HfO₂'s walls than in the domains (arXiv:2603.15041), and our mark, set beforehand, was that La paired with a vacancy binds by over 0.05 eV at more than half of the walls. It does so at four of the six that were calculated, one of them by only 0.07 eV, and the other two give no binding, since the vacancy hops. That too is weak, as it tests only a sign, and our rule for telling a hop was settled after those runs.", "frame": "The wall lies in the xy plane, with the domain A above it and B below, and a step moves it upwards, so that B grows. From the non-polar parent, A's cations are shifted against its anions towards +x, and B's towards −x, and at a 90° wall both towards +z as well. A row is a line of atoms along x.", "meanings": "The binding energy is how far the lowest of the wall's places lies below the defect deep in the domain that it prefers. It's about zero or negative for a defect that repels the wall. The highest climb is the largest rise from any place to a later one as the wall passes, where steps beyond those calculated are taken to have the clean barrier.", "binding_energy_eV": {"r²SCAN+rVV10": 0.0, "r²SCAN": 0.0, "PBEsol": 0.001, "LDA": 0.001, "HSE06": 0.001}, "energy_deep_in_B_less_that_deep_in_A_eV": {"r²SCAN+rVV10": 0.0, "r²SCAN": -0.001, "PBEsol": 0.0, "LDA": 0.001, "HSE06": -0.002}, "clean_wall's_barrier_eV": {"r²SCAN+rVV10": 0.141, "r²SCAN": 0.158, "PBEsol": 0.127, "LDA": 0.08, "HSE06": 0.145}, "barrier_of_the_step_through_the_defect_upwards_and_downwards_eV": {"r²SCAN+rVV10": [0.196, 0.074], "r²SCAN": [0.196, 0.08], "PBEsol": [0.185, 0.065], "LDA": [0.168, 0.033], "HSE06": [0.192, 0.078]}, "highest_climb_to_pass_the_defect_upwards_and_downwards_eV": {"r²SCAN+rVV10": [0.32, 0.32], "r²SCAN": [0.311, 0.311], "PBEsol": [0.3, 0.3], "LDA": [0.293, 0.292], "HSE06": [0.294, 0.294]}, "agreement": "Every method puts the defect's binding energy to the wall within 0.02 of zero. The methods disagree on the sign of the barrier of the step through the defect, as the mean of its two directions, less the clean wall's, and span 195% of the largest value. The methods agree on the sign of the highest climb to pass the defect, in the harder direction, less the clean wall's barrier, and span 30% of the largest value.", "as_the_wall_passes": {"states": ["defect deep in A", "wall 8.9 Å below the defect", "top of band 1", "wall 3.8 Å below the defect", "top of band 2", "wall 1.3 Å above the defect", "top of band 3", "wall 6.2 Å above the defect", "defect deep in B"], "energies_eV": {"r²SCAN+rVV10": [0.0, 0.0, 0.22, 0.05, 0.246, 0.172, 0.32, 0.011, 0.0], "r²SCAN": [0.0, -0.001, 0.221, 0.043, 0.239, 0.159, 0.31, 0.009, -0.001], "PBEsol": [0.0, -0.001, 0.205, 0.041, 0.226, 0.161, 0.299, 0.008, 0.0], "LDA": [0.0, -0.001, 0.178, 0.043, 0.211, 0.178, 0.292, 0.008, 0.001], "HSE06": [0.0, -0.003, 0.207, 0.034, 0.226, 0.148, 0.291, 0.006, -0.002]}}, "in_r²SCAN+rVV10": {"clean_wall_energy_mJ_per_m2": 368, "single_domain": {"lattice_Å": {"a": 5.251, "b": 5.039, "c": 5.063}, "change_of_polarisation_as_the_wall_passes_by_Berry_phases_µC_per_cm2": 107.8}, "deep_in_A": {"Sc in place of Hf": {"distances_to_the_nearest_counter_ions_Å": [2.06, 2.14, 2.14, 2.17, 2.2, 2.24, 2.3, 3.31], "Bader_charge": 2.13}, "furthest_move_of_a_host_atom": "O, by 0.08 Å"}, "deep_in_B": {"Sc in place of Hf": {"distances_to_the_nearest_counter_ions_Å": [2.06, 2.14, 2.15, 2.16, 2.2, 2.24, 2.3, 3.31], "Bader_charge": 2.13}, "furthest_move_of_a_host_atom": "O, by 0.07 Å"}, "at_the_lowest_of_the_wall's_places": {"Sc in place of Hf": {"distances_to_the_nearest_counter_ions_Å": [2.06, 2.13, 2.15, 2.16, 2.19, 2.24, 2.3, 3.3], "Bader_charge": 2.13}, "furthest_move_of_a_host_atom": "O, by 0.08 Å"}}, "from_the_last_filled_level_to_the_first_empty_one_on_the_k-mesh_deep_in_A_deep_in_B_and_at_the_lowest_place_eV": {"about": "The charged sheet bends the bands across this cell, which can narrow these by 1 eV or more, and in a squat cell its images can widen them. So they're neither the crystal's gap nor a lone defect's level.", "r²SCAN+rVV10": [4.25, 4.25, 4.26], "HSE06": [5.31, 5.31, 5.33], "with_the_walls_and_no_defect": {"r²SCAN+rVV10": 4.5, "HSE06": 5.62}}, "structure_in_r²SCAN+rVV10": {"about": "The atoms within 3.9 Å of the defect at the lowest of the wall's places, in Å from it.", "atoms": ["Sc 0.000 0.000 0.000", "O 0.705 -0.897 -1.710", "O -1.242 -1.431 0.984", "O 0.745 1.739 -1.024", "O -1.854 0.513 -0.982", "O 1.287 1.087 1.407", "O -1.256 1.225 1.398", "O 1.302 -1.597 1.013", "O -1.837 -2.129 -1.723", "Zr -2.506 2.277 0.014", "Zr 2.543 2.272 0.011", "Zr -2.489 -0.347 2.317", "Zr 2.531 -0.342 2.318", "O 3.271 0.500 -0.977", "Hf 0.025 2.607 2.321", "Hf 0.019 -2.624 2.314", "O 0.697 -0.891 3.362", "Zr 2.497 -0.337 -2.645", "Zr -2.538 -0.329 -2.654", "O 0.698 -3.514 -0.993", "Hf -0.003 2.607 -2.660", "Hf -0.009 -2.619 -2.660"]}, "run_times": ["r²SCAN+rVV10 relaxation of the unit cell in our DFT code, with starts or steps proposed by the learned potential PET-MAD, and its Berry phases (12 atoms): 55 s on 8 vCPUs (AMD EPYC).", "r²SCAN+rVV10 relaxations and elastic bands of a clean wall in our DFT code, with starts or steps proposed by the learned potential PET-MAD (108 atoms): 3,581 s on 8 vCPUs (AMD EPYC).", "r²SCAN+rVV10 single points in our DFT code, with a search for lower electronic states (108 atoms): 784 s on 8 vCPUs (AMD EPYC).", "r²SCAN+rVV10 relaxations and elastic bands of the clean wall in the defect's cell, in our DFT code, with starts or steps proposed by the learned potential PET-MAD (216 atoms): 1,965 s on 32 vCPUs (AMD EPYC).", "r²SCAN+rVV10 relaxations of the defect with the wall at one place, in our DFT code, with starts or steps proposed by the learned potential PET-MAD, 6 runs (216 atoms): 275 to 1,332 s each on 16 vCPUs (AMD EPYC, Intel Xeon).", "r²SCAN+rVV10 relaxations in our DFT code, where the defect's forms at the wall's places differed, from each other's: 7 s on 16 vCPUs (Intel Xeon).", "a search by the learned potential PET-MAD for forms of the defect with one anion moved far, and r²SCAN+rVV10 relaxations in our DFT code of any low ones, 6 runs: 98 to 208 s each on 16 vCPUs (AMD EPYC, Intel Xeon).", "r²SCAN+rVV10 elastic bands of one step of the wall, in our DFT code, with starts or steps proposed by the learned potential PET-MAD, 3 runs (216 atoms): 1,718 to 5,056 s each on 16 vCPUs (AMD EPYC, Intel Xeon).", "r²SCAN+rVV10 single points in our DFT code, with a search for lower electronic states, 2 runs (216 atoms): 1,004 to 2,496 s each on 16 vCPUs (AMD EPYC, Intel Xeon).", "r²SCAN relaxation of the unit cell in our DFT code, with starts or steps proposed by the learned potential PET-MAD, and its Berry phases (12 atoms): 61 s on 8 vCPUs (AMD EPYC).", "r²SCAN single points in our DFT code, with a search for lower electronic states, 2 runs (216 atoms): 987 to 3,999 s each on 16 vCPUs (AMD EPYC, AMD EPYC 9755).", "PBEsol relaxation of the unit cell in our DFT code, with starts or steps proposed by the learned potential PET-MAD, and its Berry phases (12 atoms): 62 s on 8 vCPUs (AMD EPYC).", "PBEsol single points in our DFT code, with a search for lower electronic states, 2 runs (216 atoms): 329 to 600 s each on 16 vCPUs (AMD EPYC, Intel Xeon).", "LDA relaxation of the unit cell in our DFT code, with starts or steps proposed by the learned potential PET-MAD, and its Berry phases (12 atoms): 55 s on 8 vCPUs (AMD EPYC).", "LDA single points in our DFT code, with a search for lower electronic states, 2 runs (216 atoms): 239 to 1,134 s each on 16 vCPUs (AMD EPYC, Intel Xeon).", "HSE06 relaxation of the unit cell in our DFT code, with starts or steps proposed by the learned potential PET-MAD (12 atoms): 60 s on 8 vCPUs (AMD EPYC).", "HSE06 single points in our DFT code, with a search for lower electronic states (216 atoms): 147 s on one H200.", "HSE06 single points in our DFT code, with a search for lower electronic states (216 atoms): 14,000 s on 32 vCPUs (AMD EPYC 9755)."]}